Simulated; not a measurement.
{"formula": "Li3Ba2NbN4", "space_group": "C2/c", "property": "Bader charges", "method": {"name": "r²SCAN, with Bader's analysis of the density", "program": "our DFT code", "known_error": "In our tests on over 100 crystals, our DFT code's and VASP's mean charges of an element differed by 0.01 e in the median, and by about 0.3 e at most, in perchlorates, where our DFT code's match a calculation with all the electrons."}, "notes": ["Sites are numbered by element in the order of the structure's list, and are given only where an element's atoms differ by 0.05 e or more.", "A Bader charge is not an oxidation state: in a salt it's usually smaller, and in an alloy it also counts how the atoms share the space.", "Our own script averages the atoms' charges, and gives any maximum of the density on a bond between two like atoms of a non-metal or metalloid to those atoms.", "The remaining notes are on the crystal's structure and ground state.", "The gap in r²SCAN is typically 20 to 30% too narrow, by our tests."], "values": {"mean_charges_e": {"Li": 0.87, "Ba": 1.34, "Nb": 2.16, "N": -1.86}, "charges_of_unlike_sites_e": {"N1": -1.83, "N2": -1.89}, "mean_basin_volumes_Å3": {"Li": 3.4, "Ba": 25.4, "Nb": 11.8, "N": 20.3}}, "structure": {"cell": {"a": 11.245, "b": 5.653, "c": 11.049, "beta": 118.75}, "sites": [["Li", "4e", 0, 0.1145, 0.25], ["Li", "8f", 0.1777, 0.2077, 0.544], ["Ba", "8f", 0.1518, 0.2821, 0.1113], ["Nb", "4e", 0, 0.6357, 0.25], ["N", "8f", 0.0777, 0.1611, 0.6624], ["N", "8f", 0.1376, 0.4282, 0.3873]], "relaxed_in": "r²SCAN", "starting_structure": "a calculated one from the Materials Project"}, "ground_state": {"method": "r²SCAN", "program": "our DFT code", "energy_above_hull_meV_per_atom": 4, "magnetic_order": "none"}, "run_times": {"this_property": ["Our DFT code, r²SCAN single point with Bader charges (20 atoms, 128 k-points): 10 s on 16 vCPUs (AMD EPYC)."]}}